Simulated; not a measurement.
{"material": "amorphous B₅₂Si₄₈ oxynitride with 41% N", "family": "silicate glasses and oxynitrides", "design": {"base": "Si", "second": "B", "second_percent": 52, "third": null, "third_percent": 0, "fourth": null, "fourth_percent": 0, "nitrogen": 41}, "nominal_atomic_percent": {"B": 21.28, "N": 24.22, "O": 34.86, "Si": 19.64}, "method": "One cell of this glass, which learned potentials quenched from the melt and DFT then relaxed. One cell's values scatter about the glass's. Springs kept the hot anions from pairing. So fast a quench leaves more disorder than a real glass has, and the composition may really crystallise or unmix. VASP then calculated the cells in r²SCAN+rVV10 at one k-point, without spin. A cell counts as relaxed if no force is over 0.15 eV/Å. A learned potential proposes how the ions follow a strain or a field, and directions in which it slides are pinned. That can leave one cell's modulus a fifth too high. The moduli are Voigt's averages, an upper bound. Neighbours are counted within 1.32 times the cation's usual distance to its three nearest anions, and their means are over the cations. The mean bond length averages each kind of bond's median. The formation energy is from the elements' crystals and molecules, whose runs had their own cutoff and k-meshes, with no correction. The electrons' responses are plain r²SCAN's. The spectrum is of independent electrons on a finer mesh, with the empty bands raised by HSE06's shift. Tauc's line is fitted where α is 30,000 to 200,000 per cm, and no gap is given where it ends well below the cells' lowest transitions. The index is at 633 nm, from ε∞ in a finite field, with that spectrum's dispersion.", "check_against_measurements": {"summary": "Against measurements on dense films and bulk glasses of oxides and oxynitrides, this method's mean error, and its root-mean-square error in a change, were: density 1% low and 5% (45 cases); Young's modulus 18% low and 21% (29 cases); index 1% high and 3% (34 cases); dielectric constant κ 3% low and 37% (76 cases); Tauc gap 13% low and 23% (31 cases, and 1 with no value). Over amorphous materials of all sorts, they were 1% high and 2% for 50 bond lengths, and 1% high and 13% for 53 coordination numbers. No formation energy or thermal conductivity was compared.", "properties": {"density": {"bar": "met", "least_change_taken_as_resolved": "12%"}, "Young's modulus": {"bar": "missed, with an error in a change of 21% (23% among films), against a bar of 11% and 64% for predicting no change", "least_change_taken_as_resolved": "26%"}, "refractive index": {"bar": "missed, with an error in a change of 4.1% among films, against a bar of 3.5% and 19% for predicting no change", "least_change_taken_as_resolved": "7%"}, "dielectric constant κ": {"bar": "missed, with an error in a change of 37% (45% among films), against a bar of 15% and 90% for predicting no change", "least_change_taken_as_resolved": "57%"}, "Tauc gap": {"bar": "missed, with an error in a change of 23%, against a bar of 9% and 39% for predicting no change", "least_change_taken_as_resolved": "26%"}, "mean bond length": {"bar": "missed, with an error in a change of 2.7% among films, against a bar of 2% and 22% for predicting no change", "least_change_taken_as_resolved": "4%"}, "mean coordination number": {"bar": "missed, with an error in a change of 13% (15% among films), against a bar of 10% and 69% for predicting no change", "least_change_taken_as_resolved": "17%"}}}, "caution": "Some of these results are doubtful; see the notes after them.", "atoms_in_the_cell": {"B": 20, "N": 24, "O": 34, "Si": 20}, "density_g_per_cm3": 2.496, "youngs_modulus_gpa": 121.582, "mean_coordination": 3.525, "mean_bond_length_angstrom": 1.568, "formation_energy_ev_per_atom": -1.921, "static_dielectric_constant": 5.304, "refractive_index": 1.715, "tauc_gap_ev": 5.081, "bulk_modulus_gpa": 86.677, "shear_modulus_gpa": 48.01, "electronic_dielectric_constant": 2.883, "hse06_gap_between_levels_at_gamma_ev": 5.119, "failures": [], "structure_from_the_learned_potential": {"cubic_cell_side_angstrom": 10.333, "positions_angstrom": {"B": [[2.29, 9.94, 4.588], [2.615, 0.951, 2.618], [8.439, 9.384, 9.297], [3.486, 6.265, 6.645], [5.424, 3.857, 0.943], [2.88, 1.927, 4.872], [0.343, 6.564, 2.376], [2.049, 10.069, 0.787], [3.369, 5.916, 10.098], [1.4, 4.558, 1.399], [9.821, 0.707, 8.493], [7.054, 5.527, 0.884], [2.231, 3.394, 6.64], [3.417, 6.252, 1.94], [10.157, 3.988, 5.905], [6.127, 2.38, 9.224], [8.927, 2.738, 4.443], [2.442, 8.529, 6.611], [6.918, 6.915, 4.262], [3.995, 8.368, 0.324]], "N": [[2.341, 8.634, 5.176], [10.295, 1.766, 8.993], [3.82, 6.843, 0.741], [8.947, 2.949, 0.899], [9.955, 4.476, 8.949], [2.028, 6.114, 9.663], [0.639, 6.886, 3.807], [7.488, 5.96, 9.92], [3.365, 7.55, 7.222], [5.956, 6.216, 5.097], [9.302, 9.823, 8.147], [2.857, 2.163, 3.426], [3.365, 2.822, 5.947], [6.026, 6.893, 7.68], [2.672, 4.965, 2.063], [1.333, 3.624, 0.285], [0.326, 7.606, 1.361], [0.207, 5.147, 1.934], [3.001, 5.941, 5.347], [5.112, 2.71, 8.177], [6.293, 3.105, 0.11], [2.344, 3.894, 7.994], [2.52, 8.863, 0.204], [3.755, 6.991, 3.222]], "O": [[4.149, 4.844, 9.724], [8.658, 6.84, 8.003], [7.966, 5.418, 1.891], [0.693, 10.258, 1.006], [7.254, 8.799, 9.031], [1.054, 3.415, 5.971], [4.691, 8.544, 9.371], [8.903, 1.442, 4.067], [4.369, 5.223, 7.19], [2.498, 0.701, 5.368], [2.17, 10.117, 3.248], [9.995, 5.34, 5.865], [6.416, 7.606, 3.155], [4.452, 3.086, 1.499], [5.794, 5.119, 1.323], [4.739, 8.954, 1.46], [8.788, 9.425, 0.265], [7.478, 4.697, 7.54], [9.137, 3.088, 5.74], [4.755, 9.435, 4.106], [1.588, 9.272, 7.369], [7.142, 9.999, 4.458], [8.27, 6.922, 4.521], [8.856, 3.745, 3.537], [5.948, 3.848, 5.948], [2.813, 0.8, 1.287], [0.323, 7.836, 9.015], [7.34, 1.017, 1.943], [5.387, 9.299, 6.694], [7.16, 1.381, 9.371], [9.113, 9.508, 2.789], [5.505, 1.279, 5.61], [4.545, 4.295, 3.758], [10.108, 7.916, 6.191]], "Si": [[7.501, 1.992, 0.619], [0.098, 8.616, 7.622], [3.998, 4.019, 8.357], [1.356, 7.62, 10.232], [7.235, 7.219, 8.769], [8.539, 5.319, 8.629], [6.191, 5.372, 6.691], [9.077, 4.273, 2.036], [4.971, 8.347, 2.91], [4.464, 5.749, 4.397], [8.067, 0.321, 3.279], [9.905, 9.175, 1.419], [3.538, 3.597, 2.707], [10.143, 3.031, 10.02], [2.265, 7.16, 4.337], [5.041, 2.602, 6.389], [4.894, 8.155, 7.819], [9.772, 6.757, 5.104], [1.316, 4.639, 9.164], [5.724, 10.045, 5.284]]}}, "structure_relaxed_by_dft": {"cubic_cell_side_angstrom": 10.333, "positions_angstrom": {"B": [[2.287, 9.932, 4.593], [2.619, 0.948, 2.615], [8.415, 9.416, 9.295], [3.482, 6.265, 6.659], [5.426, 3.856, 0.92], [2.898, 1.922, 4.873], [0.331, 6.561, 2.37], [2.045, 10.073, 0.774], [3.363, 5.913, 10.104], [1.405, 4.556, 1.391], [9.818, 0.714, 8.471], [7.066, 5.535, 0.889], [2.246, 3.404, 6.622], [3.424, 6.251, 1.944], [10.164, 4.01, 5.91], [6.138, 2.359, 9.213], [8.931, 2.736, 4.472], [2.435, 8.532, 6.62], [6.916, 6.91, 4.254], [3.982, 8.367, 0.327]], "N": [[2.327, 8.629, 5.182], [10.314, 1.754, 8.995], [3.816, 6.84, 0.746], [8.948, 2.94, 0.901], [9.96, 4.462, 8.925], [2.018, 6.109, 9.669], [0.638, 6.874, 3.803], [7.52, 5.974, 9.933], [3.358, 7.551, 7.232], [5.961, 6.217, 5.096], [9.275, 9.836, 8.13], [2.872, 2.156, 3.426], [3.38, 2.824, 5.939], [6.021, 6.898, 7.679], [2.673, 4.963, 2.06], [1.328, 3.621, 0.277], [0.304, 7.606, 1.358], [0.21, 5.144, 1.921], [3.006, 5.948, 5.357], [5.125, 2.697, 8.166], [6.298, 3.092, 0.093], [2.356, 3.892, 7.98], [2.513, 8.863, 0.199], [3.757, 6.995, 3.231]], "O": [[4.137, 4.824, 9.738], [8.654, 6.847, 7.99], [7.965, 5.403, 1.911], [0.688, 10.258, 1.0], [7.243, 8.796, 9.048], [1.078, 3.463, 5.932], [4.692, 8.553, 9.377], [8.881, 1.439, 4.103], [4.387, 5.215, 7.193], [2.517, 0.698, 5.374], [2.172, 10.11, 3.247], [9.98, 5.361, 5.888], [6.41, 7.6, 3.145], [4.461, 3.084, 1.494], [5.803, 5.114, 1.305], [4.724, 8.959, 1.468], [8.779, 9.466, 0.263], [7.468, 4.701, 7.558], [9.15, 3.092, 5.769], [4.751, 9.431, 4.113], [1.576, 9.289, 7.37], [7.143, 9.976, 4.474], [8.27, 6.926, 4.51], [8.889, 3.738, 3.555], [5.972, 3.845, 5.934], [2.807, 0.806, 1.28], [0.314, 7.852, 9.007], [7.324, 1.025, 1.969], [5.373, 9.313, 6.706], [7.183, 1.346, 9.387], [9.117, 9.526, 2.794], [5.511, 1.281, 5.585], [4.554, 4.301, 3.747], [10.108, 7.924, 6.188]], "Si": [[7.501, 1.982, 0.628], [0.081, 8.638, 7.616], [4.01, 4.011, 8.361], [1.341, 7.619, 10.226], [7.231, 7.22, 8.773], [8.554, 5.325, 8.627], [6.199, 5.376, 6.69], [9.09, 4.264, 2.048], [4.963, 8.344, 2.912], [4.461, 5.746, 4.405], [8.059, 0.32, 3.298], [9.893, 9.184, 1.413], [3.542, 3.593, 2.701], [10.143, 3.017, 10.015], [2.26, 7.156, 4.339], [5.059, 2.603, 6.379], [4.883, 8.158, 7.826], [9.769, 6.767, 5.098], [1.327, 4.63, 9.155], [5.719, 10.04, 5.29]]}}, "notes_on_the_results": {"known_limit": "Over the 6 cells of amorphous B₅₂Si₄₈ oxynitride with 41% N, 17 of the 126 B atoms have only two neighbours. The learned potential's fast quench often leaves such atoms, so boron's coordination here, and the properties that depend on it, needn't be a real glass's."}, "run_times": ["melt and quench on the learned potential PET-MAD-S 1.6 (with VASP's single points, to correct its pressure), 6 runs (98 to 100 atoms): 7,030 to 7,674 s each on 4 vCPUs (AMD EPYC).", "r²SCAN+rVV10 relaxation in VASP, 6 runs (98 to 100 atoms): 192 to 455 s each on 16 vCPUs (AMD EPYC, Intel Xeon).", "r²SCAN response to a field in VASP, 4 runs (98 to 100 atoms): 442 to 980 s each on 16 vCPUs (AMD EPYC, Intel Xeon).", "r²SCAN+rVV10 force constants in VASP, 4 runs (98 to 100 atoms): 464 to 616 s each on 16 vCPUs (AMD EPYC).", "r²SCAN+rVV10 elastic constants in VASP, 6 runs (98 to 100 atoms): 476 to 1,216 s each on 16 vCPUs (AMD EPYC, Intel Xeon).", "HSE06 levels in VASP, 4 runs (98 to 100 atoms): 79 to 143 s each on 16 vCPUs (AMD EPYC, Intel Xeon).", "r²SCAN optical spectrum in VASP, 4 runs (98 to 100 atoms): 254 to 568 s each on 16 vCPUs (AMD EPYC, Intel Xeon)."]}